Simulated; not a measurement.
{"formula": "Ca4PbS5", "space_group": "C2/m", "property": "spin–orbit splittings at the band edges", "method": {"name": "r²SCAN with spin–orbit coupling", "program": "dft", "known_error": "In our tests on 11 semiconductors with no atom heavier than tellurium, r²SCAN's split-off energies were typically 5% under the measured ones (in Carrier and Wei, arXiv:cond-mat/0403409), while its gaps are usually too narrow, and its spin splittings have had only one test against measurement (Sakano et al., arXiv:1205.3005)."}, "notes": ["The bands, and so the gap, were made self-consistent with spin–orbit coupling, with no atom moved.", "The crystal has an inversion, which with time reversal keeps every level twofold, so no band's spins are split.", "Coordinates of k are in the reciprocal axes of the conventional cell.", "The remaining notes are on the crystal's structure and ground state.", "The gap in r²SCAN is typically 20 to 30% too narrow, by our tests."], "values": {"r²SCAN_gap_without_the_coupling_eV": 2.75, "r²SCAN_gap_with_the_coupling_eV": 2.73, "valence_top_at": "zone-boundary point k = (0, 0, 0.5)", "conduction_bottom_at": "zone-boundary point k = (1, 0, 0)", "valence_spin_splitting_meV": 0, "valence_spin_splitting_coefficient_α_eV_Å": 0, "conduction_spin_splitting_meV": 0, "conduction_spin_splitting_coefficient_α_eV_Å": 0}, "structure": {"cell": {"a": 13.531, "b": 4.062, "c": 9.999, "beta": 119.58}, "sites": [["Ca", "4i", 0.2022, 0, 0.7969], ["Ca", "4i", 0.4027, 0, 0.6015], ["Pb", "2a", 0, 0, 0], ["S", "2c", 0, 0, 0.5], ["S", "4i", 0.203, 0, 0.3081], ["S", "4i", 0.3939, 0, 0.1054]], "relaxed_in": "r²SCAN", "starting_structure": "a calculated one from the Alexandria database"}, "ground_state": {"method": "r²SCAN", "program": "dft", "energy_above_hull_meV_per_atom": 14, "magnetic_order": "none"}, "notes_on_the_results": {"notes": ["Without the coupling, neither edge is a threefold level that lies clear of the other bands, so no split-off energy is given."]}, "run_times": {"this_property": ["r²SCAN+SOC single point with band energies (10 atoms, 48 k-points, with a search for the band edges over many further k-points): 12 s on 16 vCPUs (Intel Xeon)."]}}